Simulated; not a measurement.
{"formula": "CaCO3", "space_group": "Pnma", "property": "the electronic and static permittivities, Born charges and optical vibrations at Γ", "method": {"name": "the dielectric response, starting from the crystal as relaxed in HSE06", "program": "our DFT code", "run_in": "HSE06", "as_run": ["Our DFT code calculated the response to a field and the vibrations at Γ by perturbation theory in HSE06, for the relaxed crystal. The force constants come from a coarser k-mesh than usual, and are corrected by the change that r²SCAN shows between the two."], "by_quantity": ["birefringence: HSE06, of the electrons alone, at long wavelengths; in size", "refractive index: HSE06, of the electrons alone, at long wavelengths"], "in_general": "Perturbation theory gives the electronic permittivity and, except in most magnets, the Born charges. Where it can't take the ground state's functional, another stands in. Harmonic vibrations give the ions' part. Against measurements, r²SCAN's electronic permittivity was typically 5% off (HSE06's 2%), at worst 31% high or 66% low, and the top frequency 3%. Across 120 crystals, r²SCAN's static permittivity was typically 4% off below 20, and 21% above. Our DFT code gives the electrons' response and force constants. A repeat uses VASP. Our own scripts take slopes where runs give only forces or Berry phases, impose symmetry and sum rules, find the modes, and apply Gonze and Lee's formulas."}, "notes": ["Our DFT code calculated the response to a field and the vibrations at Γ by perturbation theory in HSE06, for the relaxed crystal. The force constants come from a coarser k-mesh than usual, and are corrected by the change that r²SCAN shows between the two."], "values": {"electronic_permittivity": 2.64, "static_permittivity": 10.4, "refractive_index": 1.624, "birefringence": 0.147, "lowest_optical_vibration_at_Γ_in_cm⁻¹": 70, "highest_vibration_at_Γ_without_the_longitudinal_shift_in_cm⁻¹": 1634, "highest_vibration_at_Γ_with_the_longitudinal_shift_in_cm⁻¹": 1645}, "structure": {"cell": {"a": 5.768, "b": 4.964, "c": 7.968}, "sites": [["Ca", "4c", 0.241, 0.25, 0.0851], ["C", "4c", 0.0834, 0.25, 0.7382], ["O", "4c", 0.0922, 0.25, 0.5787], ["O", "8d", 0.0858, 0.0272, 0.8194]], "relaxed_in": "HSE06", "starting_structure": "a measured one from the Crystallography Open Database"}, "notes_on_the_results": {"notes": ["Electronic permittivity ε∞, with the ions held: 2.33 along a, 2.79 along b and 2.80 along c, with a mean of 2.64. Well below the gap and above the vibrations, the mean gives a refractive index of 1.624, and the birefringence is 0.147.", "Born charges in e, as means over directions: Ca +2.47, C +2.07 (principal values +0.48, +2.83 and +2.91), O1 −1.49 (principal values −2.32, −1.23 and −0.93), O2 −1.52 (principal values −2.34, −1.29 and −0.93).", "Static permittivity, with the ions free and the cell held: 7.41 along a, 15.0 along b and 8.71 along c, with a mean of 10.4. Of the 7.75 that the ions add to the mean, 2.13 comes from the vibration at 196 cm⁻¹ (kinetic energy 52% Ca and 43% O), 1.79 from that at 70 cm⁻¹ (92% O) and 1.50 from that at 196 cm⁻¹ (58% Ca and 34% O). The polar vibrations' mean frequency, weighted by what each adds and taken over inverse squares, is 123 cm⁻¹.", "Optical vibrations at Γ, without the longitudinal shift, run from 70 to 1634 cm⁻¹, and number 57. The lowest one's kinetic energy is 92% O, and the highest one's 71% C and 29% O. With the field that a long polar wave brings, the highest frequency in any direction is 1645 cm⁻¹."]}, "run_times": {"this_calculation": ["Our DFT code, HSE06 DFPT Γ-point phonons with their ground state (20 atoms, 24 k-points): 23 min on 16 vCPUs (AMD EPYC).", "Our DFT code, r²SCAN DFPT Γ-point phonons with their ground state, 2 runs (20 atoms): 80 s (24 k-points) and 3.9 min (54 k-points) on 16 vCPUs (AMD EPYC).", "Our DFT code, HSE06 single point (20 atoms, 12 k-points): 12 s on 16 vCPUs (AMD EPYC).", "Our DFT code, HSE06 DFPT permittivity and Born charges with their ground state (20 atoms, 12 k-points): 94 s on 16 vCPUs (AMD EPYC).", "Together these used 8.0 vCPU-hours."]}}